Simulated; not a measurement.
{"formula": "Cs2BaPbSb2", "space_group": "Pmc2_1", "property": "refractive index and optical absorption", "method": {"name": "r²SCAN with spin–orbit coupling, by independent particles, with the shift that would give HSE06's gap without the coupling, and without excitons, local fields or phonons", "program": "dft", "known_error": "In our tests it missed 15 measured gaps of compounds of Tl, Pb or Bi by 0.4 eV on average, mostly too low, and eight refractive indices were 4% too high."}, "notes": ["Each transition is smeared by 0.1 eV, which limits how well an onset is placed.", "The remaining notes are on the crystal's structure and ground state.", "The ground state's two gaps alone don't show whether spin–orbit coupling has inverted the bands.", "Without spin–orbit coupling, the gap in r²SCAN+rVV10 of a compound of Pb, Bi or Po can be far wider than the real one, as it is in PbTe and Bi₂Te₃.", "With spin–orbit coupling a gap in r²SCAN+rVV10 is usually too narrow, unless the bands are inverted, so it needn't be nearer the real one than the gap without."], "caution": "Some of these results are doubtful; see the notes after them.", "values": {"refractive_index_at_long_wavelengths": 3.23, "electronic_permittivity": 10.5, "refractive_index_at_589_nm": 3.58, "refractive_index_at_589_nm_by_polarisation": {"along a": 3.66, "along b": 3.77, "along c": 3.29}, "birefringence_at_long_wavelengths": 0.509, "birefringence_at_589_nm": 0.476, "abbe_number": null, "onset_of_direct_absorption_at_1_per_μm_eV": 0.76, "onset_above_band_gap_eV": 0.31, "onset_of_direct_absorption_at_10_per_μm_eV": 1.69, "direct_absorption_at_589_nm_per_μm": 24, "efficiency_of_an_ideal_solar_cell_0.5_μm_thick_by_direct_absorption_percent": 10.2}, "structure": {"cell": {"a": 4.885, "b": 10.497, "c": 9.902}, "sites": [["Cs", "2a", 0, 0.1895, 0], ["Cs", "2b", 0.5, 0.0853, 0.3119], ["Ba", "2a", 0, 0.4455, 0.4246], ["Pb", "2b", 0.5, 0.2965, 0.7296], ["Sb", "2a", 0, 0.1625, 0.5957], ["Sb", "2b", 0.5, 0.4318, 0.1488]], "relaxed_in": "r²SCAN+rVV10", "starting_structure": "a calculated one from the Alexandria database"}, "ground_state": {"method": "r²SCAN+rVV10", "program": "dft", "energy_above_hull_meV_per_atom": 0, "magnetic_order": "none"}, "notes_on_the_results": {"notes": ["Every transition is moved up by 0.21 eV, which without the coupling would make the least direct gap 0.81 eV, as in HSE06. The coupling narrows r²SCAN's least direct gap by 0.17 eV, to 0.44 eV, which the shift makes 0.65 eV. It narrows r²SCAN's band gap by 0.23 eV, and the same change turns the 0.68 eV in HSE06 into 0.45 eV.", "Some polarisation reaches 1 per μm at 0.70 eV, and at 0.97 eV all of them do, a spread of 0.27 eV. By axis, it is first reached at 0.70 eV along a, 0.83 eV along b and 0.97 eV along c.", "Up to 8 eV, the mean ε₂, smoothed by 0.1 eV, has peaks of 11 at 2.7 eV and 10 at 4.1 eV.", "Light of 589 nm lies above the direct gap, so the index there is the real part of a complex one, which we haven't tested and which can change fast with the wavelength. The mean index doesn't rise from 656 nm to 486, where it is 3.74 and 3.29, so it has no Abbe number.", "Sunlight (AM1.5G) offers 66.8 mA/cm² above the band gap of 0.45 eV, of which a film 500 nm thick on a mirror, with no reflection at its front, absorbs 57.0 by direct transitions. With only the radiative loss of a perfect absorber with that gap, a film's efficiency would be 10.2%.", "Without the coupling, by the same functional and shift, absorption would reach 1 per μm at 0.93 eV, which is 0.25 eV above its band gap of 0.68 eV; the spread between polarisations would be 0.27 eV; at 589 nm the absorption would be 20 per μm and the index 3.84; a film's efficiency would be 18.4%.", "The coupling could be strong enough here to have inverted the bands, which this crystal's symmetry wouldn't show. If it has, this isn't an ordinary insulator's spectrum."]}, "run_times": {"this_property": ["r²SCAN single point, 2 runs (12 atoms): 22 s (24 k-points) and 61 s (72 k-points) on 4 vCPUs (Intel Xeon).", "r²SCAN single point with band energies (12 atoms, 60 k-points, bands at 69 k-points): 29 s on 16 vCPUs (Intel Xeon).", "r²SCAN single point with band energies (12 atoms, 60 k-points, bands at 15 k-points): 78 s on 4 vCPUs (Intel Xeon).", "HSE06 single point with band energies (12 atoms, 32 k-points, bands at 3 k-points): 38 s on 32 vCPUs (Intel Xeon).", "r²SCAN+SOC single point with band energies (12 atoms, 32 k-points, with a search for the band edges over many further k-points): 59 s on 16 vCPUs (Intel Xeon).", "r²SCAN+SOC ground state and band symmetries (12 atoms, 96 k-points): 5.4 min on 16 vCPUs (Intel Xeon).", "r²SCAN+SOC single point with independent-particle optics (12 atoms, 108 k-points, 864-point k-mesh for the optics, 332 bands): 21 min on 16 vCPUs (Intel Xeon).", "r²SCAN single point with independent-particle optics (12 atoms, 108 k-points, 864-point k-mesh for the optics, 166 bands): 2.7 min on 16 vCPUs (Intel Xeon).", "r²SCAN single point with independent-particle optics (12 atoms, 72 k-points, 36-point k-mesh for the optics, 166 bands, k·p interpolation between the k-points): 3.6 min on 4 vCPUs (Intel Xeon).", "Together these used 8.9 vCPU-hours."]}}